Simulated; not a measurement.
{"formula": "LaSc2ZrO", "space_group": "P4/mmm", "property": "electric field gradients and quadrupole couplings", "method": {"name": "r²SCAN", "program": "dft", "known_error": "In our tests on 74 crystals, none a known magnet or with a U, 83 quadrupole couplings lay typically 10% from the measured ones, but small ones can be far off, and in four salts with nearly degenerate d orbitals Fe's Mössbauer splittings were mostly 1.6 to 3 times too large."}, "notes": ["The gradients are for atoms at rest. Vzz is the tensor's principal value of largest size. A coupling is the size of eQVzz/h, for the isotope's tabulated quadrupole moment Q (Stone, IAEA, INDC(NDS)-0833, 2021).", "The gradients are those of the magnetic state, whose order, uneven filling of the orbitals or slight distortion can give a site a gradient or an asymmetry that the structure's symmetry forbids. Where it makes a site's atoms differ, the largest is given. An NQR line leaves out the hyperfine field of that order, which would split it."], "caution": "Some of these results are doubtful; see the notes after them.", "values": {"sites": {"La": {"Vzz_1e21_V_per_m2": -26.5, "asymmetry": 0.0, "isotope": "139La", "quadrupole_coupling_size_MHz": 132, "highest_NQR_line_MHz": 28.2}, "Sc": {"Vzz_1e21_V_per_m2": -2.16, "asymmetry": 0.66, "Vzz_axis": "at right angles to c (towards a neighbouring O)", "isotope": "45Sc", "quadrupole_coupling_size_MHz": 11.5, "highest_NQR_line_MHz": 2.34}, "Zr": {"Vzz_1e21_V_per_m2": -16.5, "asymmetry": 0.0, "isotope": "91Zr", "quadrupole_coupling_size_MHz": 70.2, "highest_NQR_line_MHz": 21.1}, "O": {"Vzz_1e21_V_per_m2": -0.13, "asymmetry": 0.0, "isotope": "17O", "quadrupole_coupling_size_MHz": 0.083, "highest_NQR_line_MHz": 0.025}}}, "structure": {"cell": {"a": 4.428, "c": 5.249}, "sites": [["La", "1a", 0, 0, 0], ["Sc", "2e", 0, 0.5, 0.5], ["Zr", "1c", 0.5, 0.5, 0], ["O", "1b", 0, 0, 0.5]], "relaxed_in": "r²SCAN", "starting_structure": "a calculated one from the Alexandria database"}, "ground_state": {"method": "r²SCAN", "program": "dft", "energy_above_hull_meV_per_atom": 110, "magnetic_order": "ferromagnetic", "kind_of_order_is_decided_in_this_method": false}, "notes_on_the_results": {"notes": ["At La, Zr and O, a coarser mesh of k-points may change the gradient by up to a quarter, or by 0.04 × 10²¹ V/m² where it is small.", "The remaining notes are on the crystal's structure and ground state.", "The magnetic order is undecided, since the lowest states are too close to rank with confidence. DFT often gives a metal weak moments that the real one lacks, so this one's may not be real."]}, "run_times": {"this_property": ["r²SCAN single point with electric field gradients, 2 runs (10 atoms, spin-polarised): 57 s (968 k-points) and 1.7 min (1,960 k-points) on 16 vCPUs (Intel Xeon)."]}}